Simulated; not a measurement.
{"formula": "CsGaCl4", "space_group": "Pnma", "property": "refractive index and optical absorption", "method": {"name": "r²SCAN+rVV10 by independent particles, moved to HSE06's gap, without excitons, local fields, phonons or spin–orbit coupling", "program": "dft", "known_error": "In our tests on 54 crystals with direct gaps over 1.2 eV, it missed the refractive index measured below the gap by 3% on average, while Abbe numbers were about a quarter too high, and absorption near the edge was often only half the measured."}, "notes": ["The onsets rest on HSE06's gap, which is too narrow in such halides, and leave out excitons, which lower a real edge and so take back part of that error. In our tests on five, that gap lay from 1.5 eV under the measured edge of absorption to 0.3 above it.", "The remaining notes are on the crystal's structure and ground state.", "The gap of a halide in r²SCAN+rVV10 is typically 25 to 35% too narrow, by our tests."], "values": {"refractive_index_at_long_wavelengths": 1.65, "electronic_permittivity": 2.72, "refractive_index_at_589_nm": 1.67, "refractive_index_at_589_nm_by_polarisation": {"along a": 1.68, "along b": 1.67, "along c": 1.67}, "birefringence_at_long_wavelengths": 0.014, "birefringence_at_589_nm": 0.014, "abbe_number": 48, "onset_of_direct_absorption_at_1_per_μm_eV": 6.25, "onset_above_band_gap_eV": 0.11, "onset_of_direct_absorption_at_10_per_μm_eV": 6.62, "direct_absorption_at_589_nm_per_μm": 0, "efficiency_of_an_ideal_solar_cell_0.5_μm_thick_by_direct_absorption_percent": 0.0}, "structure": {"cell": {"a": 11.607, "b": 7.006, "c": 9.259}, "sites": [["Cs", "4c", 0.1796, 0.25, 0.1707], ["Ga", "4c", 0.0741, 0.25, 0.6927], ["Cl", "4c", 0.2262, 0.25, 0.555], ["Cl", "4c", 0.4136, 0.25, 0.9283], ["Cl", "8d", 0.0835, 0.0002, 0.8334]], "relaxed_in": "r²SCAN+rVV10", "starting_structure": "a measured one from the Crystallography Open Database"}, "ground_state": {"method": "r²SCAN+rVV10", "program": "dft", "energy_above_hull_meV_per_atom": 0, "magnetic_order": "none"}, "notes_on_the_results": {"notes": ["Every transition is moved up by 0.91 eV, which makes the least direct gap 6.15 eV, as in HSE06. That is also its band gap.", "The transition across r²SCAN+rVV10's least direct gap, at Γ, is forbidden or nearly so: its Kane energy 2|p|²/m is under 0.01 eV. The first transition at that point whose mean Kane energy is 1 eV or more lies 0.07 eV higher.", "Some polarisation reaches 1 per μm at 6.22 eV, and at 6.38 eV all of them do, a spread of 0.16 eV. By axis, it is first reached at 6.38 eV along a, 6.22 eV along b and 6.30 eV along c.", "Up to 13 eV, the mean ε₂, smoothed, has peaks of 1.7 at 7.3 eV, 5.4 at 9.1 eV and 4.0 at 11.0 eV."]}, "run_times": {"this_property": ["HSE06 single point with band energies (24 atoms, 8 k-points, bands at 4 k-points): 33 s on 32 vCPUs (AMD EPYC).", "r²SCAN+rVV10 single point with independent-particle optics (24 atoms, 24 k-points, 131 empty bands): 3.6 min on 16 vCPUs (AMD EPYC).", "r²SCAN+rVV10 single point with independent-particle optics (24 atoms, 24 k-points, 1 k-point for the optics, 71 empty bands): 60 s on 4 vCPUs (AMD EPYC).", "Together these used 79 vCPU-minutes."]}}